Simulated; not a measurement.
{"formula": "ScIrSi2", "space_group": "Pnma", "property": "orbital make-up of the electronic states", "method": {"name": "r²SCAN, with Löwdin's projections of the states", "program": "our DFT code", "known_error": "In our tests on 61 crystals, our DFT code and VASP agreed within 0.05 eV on a centre and 1 point on a share nine times in ten, but another choice of orbitals often changes a share by 10 to 60% of itself, and typically moves a centre by 0.1 eV, or by 0.3 for an early metal's d and 0.7 for a metal's p."}, "notes": ["Our DFT code projects the states on free atoms' orbitals, made orthogonal by Löwdin's method, and our own script averages over energy, so counts and shares are approximate.", "A shell's centre is the mean energy of the middle 80% of its filled states, over all its element's atoms, and its marks are the means around their 10% and 90% points. Its count includes its share of the bonds, so a formally empty shell has one too.", "Energies are from the Fermi level, and states are counted down to −12 eV, or −17 for Sc 3d and Si 3p. A shell may have gaps between its marks, so its centre is a mean and needn't be a level. Weight in a distant band can pull a mark far out, and the centre too.", "Densities of states are of both spins, and are converged to about 5%, except beside narrow peaks and in dips. Those at the Fermi level are averaged over about 0.1 eV, so beside a steep edge they take in its tail.", "The rest of the states lies in shells that aren't named, such as most elements' outer s, or in no orbital, as between the atoms. Most metals' empty p shells aren't projected on, so their neighbours' counts and shares take in part of that weight.", "The d shell of Sc is wide enough to take in part of the neighbours' states, so its weight in the filled states and at the Fermi level can be too high.", "These states are calculated without spin–orbit coupling, which would split Ir 5d."], "values": {"filled_shells": {"Sc 3d": {"electrons_per_atom": 2.0, "centre_eV": -2.75, "lower_mark_eV": -7.6, "upper_mark_eV": -0.6}, "Ir 5d": {"electrons_per_atom": 8.1, "centre_eV": -3.9, "lower_mark_eV": -6.4, "upper_mark_eV": -1.6}, "Si 3p": {"electrons_per_atom": 2.9, "centre_eV": -4.5, "lower_mark_eV": -8.6, "upper_mark_eV": -1.4}}, "states_at_the_fermi_level_per_eV_per_atom": 0.15, "mean_states_per_eV_per_atom_in_ranges_from_the_fermi_level": {"−1.5 to 0 eV": 0.39, "−0.3 to 0 eV": 0.14, "0 to 0.3 eV": 0.14, "0 to 1.5 eV": 0.39}, "shares_at_the_fermi_level_percent": {"Sc 3d": 42, "Si 3p": 23, "Ir 5d": 20, "the rest": 15}, "states_at_the_fermi_level_per_eV_per_atom_of_its_element": {"Sc 3d": 0.24, "Ir 5d": 0.12, "Si 3p": 0.068}}, "structure": {"cell": {"a": 6.321, "b": 4.047, "c": 9.522}, "sites": [["Sc", "4c", 0.2354, 0.25, 0.1852], ["Ir", "4c", 0.0885, 0.25, 0.902], ["Si", "4c", 0.2317, 0.25, 0.4744], ["Si", "4c", 0.4611, 0.25, 0.8399]], "relaxed_in": "r²SCAN", "starting_structure": "a calculated one from the Alexandria database"}, "ground_state": {"method": "r²SCAN", "program": "our DFT code", "energy_above_hull_meV_per_atom": 6, "magnetic_order": "none"}, "notes_on_the_results": {"notes": ["Within 1.5 eV of the Fermi level the density of states, per eV and atom and averaged over about 0.1 eV, is highest (0.77) at +1.25 eV. Within 1.5 eV of the Fermi level it is lowest (0.13) at +0.15 eV."]}, "run_times": {"this_property": ["Our DFT code, r²SCAN single point with density of states (16 atoms, 216 k-points, 1,232-point k-mesh for the density of states): 50 s on 16 vCPUs (Intel Xeon)."]}}